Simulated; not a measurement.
{"title": "the dangling bond of (*Ge)(*GeH)₂Ge• taking F from PF₅, on Ge(110), with one H on each top Ge atom", "sort": "a dangling bond's halogenation", "process": "chemical etching, by neutral molecules or atoms in a vacuum, with no ions, light or solvent", "equation": "(*Ge)(*GeH)₂Ge• + PF₅(g) → (*Ge)(*GeH)₂GeF + PF₄(g)", "notation": "A star marks an atom that is bound to the rest of the solid, a dot a dangling bond, and (g) one molecule or atom in the gas.", "surface": "Ge(110), with one H on each top Ge atom. On the reacting Ge atom, H was taken off, which leaves a dangling bond.", "molecules": ["PF₅, phosphorus pentafluoride"], "series": [{"series": "A dangling bond takes a halogen from a molecule (the surface: Ge(110), with one H on each top Ge atom; the site: 1; the atom's end groups: none; the atom's bonds to the solid: 3)", "what_changes": "the etchant", "here": "PF₅"}, {"series": "A dangling bond takes a halogen from a molecule (the etchant: PF₅; the atom's end groups: none; the atom's bonds to the solid: 3)", "what_changes": "the surface and its site", "here": "Ge(110), with one H on each top Ge atom; site 1; (*Ge)(*GeH)₂Ge"}], "method": {"slab": "The slab was cut from the bulk crystal, with 5 atomic layers and an H-capped back. The lowest layer and its H are held. For this record DFT relaxed all but the 24 held atoms of the slab's 83 (Ge₆₀H₂₃), in a periodic cell of 12.00 by 11.31 Å at 90° (1.36 nm²) that is 27.5 Å high. The cell's sides and the held atoms' places were set beforehand, with our DFT code, another plane-wave PAW code.", "dft": "Plane-wave PAW DFT in VASP 6.6.1, with a cutoff of 500 eV, a 2×2 mesh of k-points shifted from Γ by 0.5 and 0.5 of a step, Gaussian smearing of 0.01 eV and a dipole correction. Each gas is one molecule in a box, at the same cutoff. The PAW datasets are VASP's F_GW_new, Ge_GW, Ge_d, H_GW and P_h, whose projectors are applied in real space on slabs. Of an element's two, the one with the d shell as valence is for its atoms in the bonds that the search named, those that leave, those bound to N, O or F before the step, and a gas's. Structures were converged on r²SCAN+rVV10's own forces, to 0.045 eV/Å unless a doubt says otherwise, by our optimiser, in which a learned potential only chooses the next point. Each energy is then a single point from a fresh start, with its total moment held at a whole number. Where a closed shell on a slab had orbitals that polarise easily, or a narrow gap, a start with opposed moments was tried too, and a triplet if that won, if the gap was narrow or, in r²SCAN+rVV10, if one atom had filled and empty levels close together. A molecule with a small gap was tried at other total moments. Other methods began from r²SCAN+rVV10's moments, and on a slab kept an open shell's total. The lowest state is given, and that search can miss a lower one. The values in HSE06-D3(BJ), rev-vdW-DF2 and RPBE are such single points on r²SCAN+rVV10's structures, and not those methods' own minima or saddles. RPBE has no dispersion term, so can put a state that dispersion binds, as it does a large adsorbed molecule, far too high. Short launches in RPBE start each run, seed its spins, and print the charges of r²SCAN+rVV10's orbitals, which they then hold still. Their energies and forces, of which VASP can warn, aren't used. HSE06's exact exchange is on VASP's coarser grid (PRECFOCK = Fast), which by an estimate puts about 1% of such cases off by 0.02 to 0.05 eV, or over 10% of a small value.", "search": "Paths were searched with the potential PET-MAD (PET-MAD-S 1.6, learned from r²SCAN without spin), with D3(BJ) added. From 1 choice of reacting atoms it relaxed 112 poses with the bonds half made, tried to climb from 16 of them to saddles, and drove the bonds from 10 other starts, and found 17 paths, repeats included. 5 of the lowest paths were then tried in DFT. The record gives one that runs downhill from the gas if there is one, and otherwise the lowest, preferring those without side reactions. Each saddle has a negative curvature in DFT, and was followed down on both sides. A lower path, or another reaction altogether, may exist. Any barrier between the gas and the path's start wasn't searched for in DFT. Beside those counts, a second search from 36 new starts, with another learned potential, offered DFT two further paths. The path that is given came from it. The lowest product was also sought by a second search, from new starts.", "clusters": "A value “on a cluster” is the slab's in HSE06-D3(BJ), plus the named method's less HSE06-D3(BJ)'s on H9F5Ge4P, which is cut from each structure around the reacting atoms, with H on its 7 cut bonds. A gas is its own cluster. Those runs are PySCF's, all-electron and scalar-relativistic (X2C), with density fitting and no counterpoise correction. The functionals are in x2c-TZVPPall with added diffuse functions, and the VV10 and rVV10 terms are evaluated on densities that were converged without them. Whatever the cluster leaves out, such as most of a molecule's binding by dispersion, stays the hybrid's. As a test of the cut, the change from r²SCAN+rVV10 to HSE06-D3(BJ) in the reaction energy differs by 0.01 eV between cluster and slab, or 1% of that value. In six steps of deposition, ωB97M-V's values on a cluster lay a mean 0.07 eV (6%) from its values on the whole slab in our DFT code, mostly binding more, and 0.19 eV (25%) for one adsorption.", "zero_point_terms": "They are harmonic, from the vibrations of 12 atoms at and around the reacting bonds, with all the others held. DFT's are from central differences of 0.03 Å, which soften the turning of an X–H, so that a free H₂'s or HF's reads up to about 200i cm⁻¹. "}, "known_errors": ["For five abstractions of H from silanes and germane by H or Br atoms in the gas, whose measured activation energies are 0.03 to 0.22 eV, r²SCAN+rVV10 and HSE06-D3(BJ) gave no barrier, and CCSD(T) on r²SCAN+rVV10's paths was 67% too low, so all missed our mark. These checks, and any counts of repeated searches, are from calculations in our DFT code, another code. The quickest 26 of 28 steps that were searched afresh in both codes had the same sort of outcome, though in one a search found only a part of the path. Their r²SCAN+rVV10 barriers and other energies differed by a mean 0.018 eV (under 2%), and by at most 0.05 eV but for two reaction energies (0.13 and 0.28 eV), whose searches probably found different products. The other 2 weren't compared.", "In a random 44 steps with a whole barrier, a harder search from another seed moved that by a mean 0.04 eV (3%), and lowered no highest saddle by over 0.05 eV, but in two it found only a barrier 0.3 or 0.5 eV (5 or 48%) higher. Of eight with a partial or stray path, it lowered one by 1.05 eV (75% of those barriers' mean). Of 11 with no barrier, it gave a saddle in one. ", "Energies are electronic ones, extrapolated to no smearing, with no zero-point, thermal or entropy terms and no spin–orbit coupling. They hold for this slab and coverage, and the slab's size wasn't varied for this case."], "doubts": ["Semilocal DFT spreads an unpaired electron too widely, which usually lowers a radical's barriers, and can remove them.", "Some of these results are doubtful; see the notes after them."], "reacting_bonds": {"mechanism_searched": "The reacting Ge atom takes F from the molecule, whose rest leaves as a radical.", "site_and_mechanism": "directly", "bonds_to_form": ["Ge49–F85"], "bonds_to_break": ["F85–P84"]}, "outcome": "One saddle was found on the path. The step's largest rise is from the path's start to the products apart.", "values": [{"quantity": "barrier", "definition": "The energy of the saddle less that of the path's start.", "eV": {"r²SCAN+rVV10": 0.78, "HSE06-D3(BJ)": 0.7, "rev-vdW-DF2": 0.83, "RPBE": 0.61, "ωB97M-V on a cluster": null}, "agreement": "The slab's 3 methods with dispersion span 0.13 eV, or 17% of r²SCAN+rVV10's value.", "zero_point_term_to_add_eV": {"r²SCAN+rVV10": -0.03}}, {"quantity": "saddle's energy from the gas", "definition": "The energy of the saddle less that of the reactants apart. It's negative where the saddle lies below the gas's level.", "eV": {"r²SCAN+rVV10": 0.49, "HSE06-D3(BJ)": 0.65, "rev-vdW-DF2": 0.37, "RPBE": 1.0, "ωB97M-V on a cluster": 0.72}, "agreement": "The slab's 3 methods with dispersion agree on the sign, and span 0.28 eV, or 57% of r²SCAN+rVV10's value. RPBE, without dispersion, has the same sign as r²SCAN+rVV10.", "zero_point_term_to_add_eV": {"r²SCAN+rVV10": -0.05}}, {"quantity": "reverse barrier", "definition": "The energy of the saddle less that of the path's end.", "eV": {"r²SCAN+rVV10": 0.19, "HSE06-D3(BJ)": 0.28, "rev-vdW-DF2": 0.17, "RPBE": 0.46, "ωB97M-V on a cluster": 0.32}, "agreement": "The slab's 3 methods with dispersion span 0.11 eV, or 58% of r²SCAN+rVV10's value.", "zero_point_term_to_add_eV": {"r²SCAN+rVV10": 0.02}}, {"quantity": "largest rise", "definition": "Each method's own largest rise from one state to a later one, between the reactants and the products, among the states that it calculated. In r²SCAN+rVV10 it's from the path's start to the products apart.", "eV": {"r²SCAN+rVV10": 0.99, "HSE06-D3(BJ)": 0.77, "rev-vdW-DF2": 1.02, "RPBE": 1.0, "ωB97M-V on a cluster": null}, "agreement": "The slab's 3 methods with dispersion span 0.25 eV, or 25% of r²SCAN+rVV10's value.", "zero_point_term_to_add_eV": {"r²SCAN+rVV10": -0.06}}, {"quantity": "adsorption energy", "definition": "The energy of the path's start less that of the reactants apart. It's negative where the gas binds, before any of its bonds parts. In that state it already has a chemical bond to the surface (Ge49–P84 at 2.42 Å). Only places near the reacting sites were searched.", "eV": {"r²SCAN+rVV10": -0.29, "HSE06-D3(BJ)": -0.05, "rev-vdW-DF2": -0.45, "RPBE": 0.39, "ωB97M-V on a cluster": null}, "agreement": "The slab's 3 methods with dispersion agree on the sign, and span 0.40 eV, or 138% of r²SCAN+rVV10's value. RPBE, without dispersion, has the opposite sign to r²SCAN+rVV10.", "zero_point_term_to_add_eV": {"r²SCAN+rVV10": -0.02}}, {"quantity": "reaction energy", "definition": "The energy of the products apart less that of the reactants apart. It's negative where the step releases energy. The surface after was relaxed from this path's end, and may not be in its lowest form.", "eV": {"r²SCAN+rVV10": 0.7, "HSE06-D3(BJ)": 0.72, "rev-vdW-DF2": 0.56, "RPBE": 0.47, "ωB97M-V on a cluster": 0.78}, "agreement": "The slab's 3 methods with dispersion agree on the sign, and span 0.16 eV, or 23% of r²SCAN+rVV10's value. RPBE, without dispersion, has the same sign as r²SCAN+rVV10.", "zero_point_term_to_add_eV": {"r²SCAN+rVV10": -0.07}}, {"quantity": "reaction energy before anything leaves", "definition": "The energy of the path's end less that of the reactants apart.", "eV": {"r²SCAN+rVV10": 0.3, "HSE06-D3(BJ)": 0.37, "rev-vdW-DF2": 0.2, "RPBE": 0.54, "ωB97M-V on a cluster": 0.4}, "agreement": "The slab's 3 methods with dispersion agree on the sign, and span 0.17 eV, or 57% of r²SCAN+rVV10's value. RPBE, without dispersion, has the same sign as r²SCAN+rVV10.", "zero_point_term_to_add_eV": {"r²SCAN+rVV10": -0.07}}, {"quantity": "desorption energy of what leaves", "definition": "The energy of the products apart less that of the path's end. It includes the surface's relaxation afterwards, and no barrier to it was searched for.", "eV": {"r²SCAN+rVV10": 0.4, "HSE06-D3(BJ)": 0.35, "rev-vdW-DF2": 0.36, "RPBE": -0.07, "ωB97M-V on a cluster": 0.38}, "agreement": "The slab's 3 methods with dispersion agree on the sign, and span 0.05 eV, or 13% of r²SCAN+rVV10's value. RPBE, without dispersion, has the opposite sign to r²SCAN+rVV10.", "zero_point_term_to_add_eV": {"r²SCAN+rVV10": -0.01}}], "notes": ["A separate search over sites and conformers found no product of this equation alone that lies more than 0.05 eV below this path's.", "ωB97M-V on a cluster gave no energy for the path's start. A closed shell or a doublet on the cluster can't stand for the slab's spin.", "HSE06-D3(BJ)'s values, and any that build on them, are less sure for the path's start, where r²SCAN+rVV10's gap is under 0.3 eV, since exact exchange on so few k-points can open a false gap."], "states": {"about": "All of these are r²SCAN+rVV10's, unless a key names another method. An atom's number is its place in the cell, and a bonded neighbour is any atom within about 1.3 times the sum of the covalent radii, which at a saddle can be a mere contact. Energies count from the surface before the step, with any arriving gas far away. An imaginary wavenumber is from DFT's curvature along a direction that the optimiser's model gave, so its size is roughly a lower limit. Stiff vibrations are the harmonic ones above 1300 cm⁻¹, of the atoms around the reacting bonds alone. An atom's moment is that within its Voronoi cell. A slab's gap and edges are those of the whole thin slab at its k-points, surface states and underside included, so they aren't the material's own. Those points omit Γ, so they can overstate even the slab's gap, and serve only to compare states. Where a molecule has no bound empty level, its LUMO is a state of its box. The dipole is the whole cell's, and is positive where its positive end is on top. Bader's charges are left out where their basins were doubtful, and on a slab with covalent bonds between like atoms, where their signs can mislead. Hirshfeld's are on another scale, and are usually several times smaller. ", "in_order": [{"state": "the surface before the step", "is": "a minimum", "stiff_vibrations_per_cm": [2063, 2066], "bonded_neighbours_Å": {"Ge49": "Ge57 2.43, Ge55 2.43, Ge45 2.44"}, "hirshfeld_charges_e": {"Ge49": 0.01}, "moments_muB": {"cell": 1.0, "Ge49": 0.57}, "gap_eV": {"r²SCAN+rVV10": 0.81, "HSE06-D3(BJ)": 1.14}, "band_edges_from_the_vacuum_eV": {"r²SCAN+rVV10": {"highest_filled": -4.88, "lowest_empty": -4.07}, "HSE06-D3(BJ)": {"highest_filled": -5.04, "lowest_empty": -3.9}}, "dipole_e_Å": -0.03}, {"state": "the arriving gas", "is": "a molecule of PF₅", "lengths_Å": {"F85–P84": 1.54}, "bonded_neighbours_Å": {"P84": "F85 1.54, F88 1.54, F87 1.54, F89 1.58, F86 1.58", "F85": "P84 1.54"}, "hirshfeld_charges_e": {"P84": 0.65, "F85": -0.1}, "homo_lumo_gap_eV": {"r²SCAN+rVV10": 9.72, "HSE06-D3(BJ)": 10.9}}, {"state": "the path's start", "is": "a minimum", "energy_eV": -0.29, "lengths_Å": {"Ge49–F85": 2.91, "F85–P84": 1.64}, "stiff_vibrations_per_cm": [2092, 2094], "bonded_neighbours_Å": {"Ge49": "P84 2.42, Ge55 2.43, Ge57 2.43, Ge45 2.44", "P84": "F87 1.57, F88 1.62, F89 1.63, F86 1.63, F85 1.64, Ge49 2.42", "F85": "P84 1.64"}, "hirshfeld_charges_e": {"Ge49": 0.03, "P84": 0.43, "F85": -0.17}, "moments_muB": {"cell": 1.0}, "gap_eV": {"r²SCAN+rVV10": 0.05, "HSE06-D3(BJ)": 0.11}, "dipole_e_Å": -1.04, "other_bonds_since_the_reactants": "Ge49–P84 formed"}, {"state": "the saddle", "is": "a saddle", "energy_eV": 0.49, "lengths_Å": {"Ge49–F85": 2.04, "F85–P84": 1.9}, "angles_deg": {"P84–F85–Ge49": 92}, "stiff_vibrations_per_cm": [2085, 2089], "bonded_neighbours_Å": {"Ge49": "F85 2.04, Ge57 2.43, Ge55 2.44, Ge45 2.45", "P84": "F87 1.55, F88 1.57, F86 1.62, F89 1.62, F85 1.90", "F85": "P84 1.90, Ge49 2.04"}, "hirshfeld_charges_e": {"Ge49": 0.12, "P84": 0.48, "F85": -0.15}, "moments_muB": {"cell": 1.0, "P84": 0.42, "F85": 0.12}, "gap_eV": {"r²SCAN+rVV10": 1.29, "HSE06-D3(BJ)": 1.68}, "dipole_e_Å": -0.5}, {"state": "the path's end", "is": "a minimum", "energy_eV": 0.3, "lengths_Å": {"Ge49–F85": 1.82, "F85–P84": 2.44}, "stiff_vibrations_per_cm": [2080, 2083], "bonded_neighbours_Å": {"Ge49": "F85 1.82, Ge45 2.43, Ge57 2.44, Ge55 2.44", "P84": "F87 1.55, F88 1.56, F89 1.62, F86 1.62", "F85": "Ge49 1.82"}, "hirshfeld_charges_e": {"Ge49": 0.16, "P84": 0.51, "F85": -0.21}, "moments_muB": {"cell": 1.0, "P84": 0.57, "F86": 0.15, "F89": 0.15}, "gap_eV": {"r²SCAN+rVV10": 1.72, "HSE06-D3(BJ)": 2.05}, "dipole_e_Å": -0.42}, {"state": "the surface after the step", "is": "a minimum", "lengths_Å": {"Ge49–F85": 1.78}, "stiff_vibrations_per_cm": [2071, 2075], "bonded_neighbours_Å": {"Ge49": "F85 1.78, Ge57 2.44, Ge45 2.44, Ge55 2.44", "F85": "Ge49 1.78"}, "hirshfeld_charges_e": {"Ge49": 0.18, "F85": -0.25}, "gap_eV": {"r²SCAN+rVV10": 2.13, "HSE06-D3(BJ)": 2.48}, "band_edges_from_the_vacuum_eV": {"r²SCAN+rVV10": {"highest_filled": -5.18, "lowest_empty": -3.05}, "HSE06-D3(BJ)": {"highest_filled": -5.36, "lowest_empty": -2.89}}, "dipole_e_Å": -0.17}, {"state": "the leaving gas", "is": "a molecule of PF₄", "bonded_neighbours_Å": {"P84": "F87 1.55, F88 1.55, F86 1.61, F89 1.61"}, "hirshfeld_charges_e": {"P84": 0.54}, "moments_muB": {"molecule": 1.0, "P84": 0.6, "F86": 0.17, "F89": 0.17}, "homo_lumo_gap_eV": {"r²SCAN+rVV10": 2.86, "HSE06-D3(BJ)": 3.7}}]}, "structures": {"about": "Positions in Å of the reacting groups and the atoms that hold them, with the vacuum along +z. The minima and saddles are r²SCAN+rVV10's. The slab is periodic in its plane, so two bonded atoms may be printed a cell apart.", "the path's start": "Ge45 6.00 0.03 13.32; Ge49 6.00 1.44 15.32; Ge55 4.02 2.83 15.22; Ge57 7.99 2.83 15.22; P84 6.02 0.49 17.54; F85 6.00 -1.02 16.89; F86 7.65 0.48 17.47; F87 6.03 -0.09 19.00; F88 6.03 2.02 18.07; F89 4.39 0.50 17.50", "the saddle": "Ge45 6.00 -0.01 13.22; Ge49 6.00 1.53 15.12; Ge55 3.94 2.82 15.25; Ge57 8.05 2.82 15.24; P84 5.96 1.05 17.91; F85 6.05 -0.08 16.38; F86 7.57 1.13 17.83; F87 6.00 -0.21 18.83; F88 5.88 2.18 19.00; F89 4.35 0.96 17.75", "the path's end": "Ge45 6.00 -0.03 13.17; Ge49 6.00 1.47 15.08; Ge55 3.97 2.81 15.23; Ge57 8.03 2.81 15.23; P84 6.01 1.27 18.67; F85 6.00 0.27 16.44; F86 7.61 1.33 18.46; F87 6.02 -0.23 19.05; F88 6.01 1.94 20.07; F89 4.40 1.30 18.48"}, "notes_on_the_results": {"doubts": ["In the path's start the slab has no gap over its k-points, as where a carrier spreads through it, so its total moment is only the one that was imposed. "]}, "run_times": ["search for the step's paths with the learned potential PET-MAD and D3(BJ) (89 atoms): 1,918 s on 16 vCPUs (AMD EPYC).", "starts for a second search with the learned potential PET-MAD and D3(BJ) (89 atoms): 235 s on 8 vCPUs (Intel Xeon).", "searches for saddles and their ends with a learned potential, and not DFT (89 atoms): 36 s on one shared H100.", "single points on a second search's paths with the learned potential PET-MAD and D3(BJ) (89 atoms): 116 s on 4 vCPUs (AMD EPYC).", "search for the lowest product with the learned potential PET-MAD and D3(BJ) (89 atoms): 152 s on 16 vCPUs (AMD EPYC).", "first guesses at the step's saddles with the learned potential PET-MAD and D3(BJ) (89 atoms): 330 s on 16 vCPUs (AMD EPYC).", "relaxations with a learned potential, and not DFT (84 atoms): 7 s on one shared H100.", "checks of the proposed structures with the learned potential PET-MAD and D3(BJ) (89 atoms): 47 s on 8 vCPUs (AMD EPYC).", "single points of a molecule or a capped cluster in HSE06-D3(BJ), ωB97M-V, r²SCAN+rVV10, in a triple-zeta basis, in PySCF, 4 runs (5 to 14 atoms): 47 to 243 s each on 8 vCPUs (AMD EPYC, Intel Xeon).", "single points of a molecule or a capped cluster in HSE06-D3(BJ), ωB97M-V, r²SCAN+rVV10, in a triple-zeta basis, in PySCF, 2 runs (19 atoms): 426 to 436 s each on 16 vCPUs (AMD EPYC)."]}